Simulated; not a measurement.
{"formula": "ZnFe2O4", "space_group": "Fd-3m", "property": "relaxed structure and ground state", "method": {"name": "BEEF-vdW", "program": "VASP 6.6.1", "in_general": "The crystal is relaxed with density functional theory in VASP, a plane-wave PAW code, using BEEF-vdW, a nonlocal van der Waals functional that was trained on molecules, solids and surfaces, with spin. DFT starts from a learned potential's guess (PET-MAD or PET-OMat) where that lies near the starting structure, and from the starting structure too where the guess goes far. A few collinear magnetic orders are tried wherever a moment survives, and the relaxation keeps the starting symmetry unless such an order lowers it. All this is at 0 K, for perfectly ordered crystals, without zero-point energy, spin–orbit coupling or a Hubbard U. VASP gives the energies, forces and stresses, and our own optimiser moves the atoms and the cell, with the stress corrected for the finite cutoff."}, "values": {"volume_Å3_per_atom": 11.15, "density_g_per_cm3": 5.13, "formation_energy_eV_per_atom": -1.314, "band_gap_eV": 0.58, "least_direct_gap_eV": 0.58, "magnetic_order": "antiferromagnetic", "net_spin_moment_μB_per_formula_unit": 0.0, "largest_atomic_spin_moment_μB": 3.73}, "structure": {"origin_choice": 2, "cell": {"a": 8.547}, "sites": [["Zn", "8a", 0.125, 0.125, 0.125], ["Fe", "16d", 0.5, 0.5, 0.5], ["O", "32e", 0.2607, 0.2607, 0.2607]], "relaxed_in": "BEEF-vdW", "starting_structure": "a measured one from the Crystallography Open Database", "before_relaxation": {"space_group": "Fd-3m", "origin_choice": 2, "cell": {"a": 8.441}, "sites": [["Zn", "8a", 0.125, 0.125, 0.125], ["Fe", "16d", 0.5, 0.5, 0.5], ["O", "32e", 0.2605, 0.2605, 0.2605]]}}, "measured": ["Measured at an unlisted temperature: a = 8.441 Å (Levy et al., Physics and Chemistry of Minerals, 2000; COD 9006893). The relaxed volume is 3.8% larger. In the measured cell, the relaxed fractional coordinates put every atom within 0.01 Å of its measured place."], "notes_on_the_results": {"notes": ["Relaxed ZnFe₂O₄: space group Fd-3m, 14 atoms in the primitive cell, 11.15 Å³ per atom, 5.13 g/cm³", "Neighbours: Zn has 4 O at 2.01 Å [ZnO₄ tetrahedron]. Fe has 6 O at 2.05 Å [FeO₆ octahedron, angles 85 to 95°]. O has 1 Zn at 2.01 Å and 3 Fe at 2.05 Å. The shortest Fe–Fe distance is 3.02 Å, Zn–Fe 3.54 Å and Zn–Zn 3.70 Å.", "Formation energy: −1.314 eV per atom, from hcp Zn (space group P6_3/mmc), ferromagnetic bcc Fe (space group Im-3m) and O₂ molecules.", "Magnetism: antiferromagnetic, with no net moment. Spins are opposed in 2/3 of the Fe–Fe pairs at 3.02 Å. The spins form (210) layers 1.0 Å apart, two up and two down. The moments within atomic spheres, whose radii are about 0.4 of each atom's shortest bond and so grow with it, are Fe ±3.73, O ±0.09 μB.", "This is the lowest state found from six collinear starts. On the structure relaxed from parallel spins, rougher runs with fewer k-points give the states these energies in meV per Fe, by the share of Fe–Fe pairs that are opposed: this order (2/3 at 3.03 Å and 1/3 at 5.25 Å), −94; 2/3 at 3.03 Å and 2/3 at 5.25 Å, −81; 1/3 at 3.03 Å and 2/3 at 5.25 Å, −65; half at 3.03 Å and half at 5.25 Å, −62; parallel, 0. With each relaxed and with the full k-points, this state lies 100 meV per Fe below parallel spins. The list leaves out the state without moments, which lies at +829. In the list, the state at 0 is a metal.", "This order strains the crystal by up to 0.5%, which is averaged out in the structure above.", "Band gap (BEEF-vdW): 0.58 eV, direct. That is in the zone of the magnetic cell, which is twice as large as the crystal's primitive cell and folds its bands."]}, "run_times": {"this_calculation": ["VASP, BEEF-vdW single point, 8 runs (14 atoms): from 46 s (3×3×3 k-mesh, spin-polarised, light settings) to 4.4 min (128 k-points, spin-polarised) on 16 vCPUs, summing to 17 min.", "VASP, BEEF-vdW single point, 5 runs (28 atoms, spin-polarised): from 2.6 min (54 k-points, light settings) to 10 min (64 k-points) on 32 vCPUs, summing to 24 min.", "The learned potential PET-OMat, finite-difference Hessian to precondition DFT's relaxation, 4 runs: from 8 s (14 atoms) to 10 s (28 atoms) on 4 vCPUs (AMD EPYC), summing to 36 s.", "VASP, BEEF-vdW relaxation, 3 runs (14 atoms): from 4.3 min (4×4×4 k-mesh, spin-polarised, 4 steps) to 5.9 min (5×5×5 k-mesh, spin-polarised, 3 steps) on 16 vCPUs, summing to 15 min.", "VASP, BEEF-vdW relaxation (28 atoms, 36 k-points, spin-polarised, 4 steps): 8.3 min on 32 vCPUs (Intel Xeon).", "VASP, BEEF-vdW single point with band energies (28 atoms, 64 k-points, bands at 75 k-points, spin-polarised): 33 min on 32 vCPUs (AMD EPYC).", "Together these used 44 vCPU-hours."]}}